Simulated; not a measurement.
{"formula": "BiSnSbO6", "space_group": "P-31c", "property": "orbital make-up of the electronic states", "method": {"name": "r²SCAN, with Löwdin's projections of the states", "program": "our DFT code", "known_error": "In our tests on 61 crystals, our DFT code and VASP agreed within 0.05 eV on a centre and 1 point on a share nine times in ten, but another choice of orbitals often changes a share by 10 to 60% of itself, and typically moves a centre by 0.1 eV, or by 0.3 for an early metal's d and 0.7 for a metal's p."}, "notes": ["Our DFT code projects the states on free atoms' orbitals, made orthogonal by Löwdin's method, and our own script averages over energy, so counts and shares are approximate.", "A shell's centre is the mean energy of the middle 80% of its filled states, over all its element's atoms, and its marks are the means around their 10% and 90% points. Its count includes its share of the bonds, so a formally empty shell has one too.", "What a shell has below the lowest energy that is counted, as in the 2s bands of N, O and F, is left out, so its count can be short.", "Energies are from the valence-band top, and states are counted down to −12 eV, or −17 for Bi 6s, Sn 5s and Sb 5s. A shell may have gaps between its marks, so its centre is a mean and needn't be a level. Weight in a distant band can pull a mark far out, and the centre too.", "The shares of the highest filled and the lowest empty state are means over any states that are degenerate with them. Those within 0.3 eV can differ, since a flatter band nearby can outweigh that state.", "The rest of the states lies in shells that aren't named, such as most elements' outer s, or in no orbital, as between the atoms.", "These states are calculated without spin–orbit coupling, which would split Bi 6p, Sb 5p and Sn 5p.", "The remaining notes are on the crystal's structure and ground state.", "With spin–orbit coupling a gap in r²SCAN is usually too narrow, so it needn't be nearer the real one than the gap without."], "structure": {"cell": {"a": 5.359, "c": 9.925}, "sites": [["Bi", "2b", 0, 0, 0], ["Sn", "2c", "1/3", "2/3", 0.25], ["Sb", "2d", "2/3", "1/3", 0.25], ["O", "12i", 0.0104, 0.3699, 0.6395]], "relaxed_in": "r²SCAN", "starting_structure": "a calculated one from the Alexandria database"}, "values": {"filled_shells": {"Bi 6s": {"electrons_per_atom": 1.8, "centre_eV": -8.36, "lower_mark_eV": -10.1, "upper_mark_eV": -0.8}, "Bi 6p": {"electrons_per_atom": 1.2, "centre_eV": -4.13, "lower_mark_eV": -6.2, "upper_mark_eV": -2.5}, "Sn 5s": {"electrons_per_atom": 0.6, "centre_eV": -6.9, "lower_mark_eV": -8.5, "upper_mark_eV": -5.5}, "Sn 5p": {"electrons_per_atom": 0.9, "centre_eV": -4.37, "lower_mark_eV": -5.6, "upper_mark_eV": -2.7}, "Sb 5s": {"electrons_per_atom": 0.7, "centre_eV": -8.37, "lower_mark_eV": -9.3, "upper_mark_eV": -6.7}, "Sb 5p": {"electrons_per_atom": 1.1, "centre_eV": -4.99, "lower_mark_eV": -5.7, "upper_mark_eV": -3.3}, "O 2p": {"electrons_per_atom": 5.0, "centre_eV": -2.97, "lower_mark_eV": -6.3, "upper_mark_eV": -1.2}}, "shares_within_0.3_eV_of_the_valence_band_top_percent": {"O 2p": 78, "Bi 6s": 18, "Bi 6p": 1, "the rest": 3}, "shares_within_0.3_eV_of_the_conduction_band_bottom_percent": {"Bi 6p": 32, "O 2p": 23, "Sb 5s": 14, "Sn 5s": 12, "the rest": 18}, "shares_of_the_highest_filled_state_percent": {"O 2p": 79, "Bi 6s": 19, "the rest": 2}, "shares_of_the_lowest_empty_state_percent": {"Bi 6p": 33, "O 2p": 21, "Sb 5s": 14, "Sn 5s": 12, "the rest": 19}}, "ground_state": {"method": "r²SCAN", "program": "our DFT code", "energy_above_hull_meV_per_atom": 29, "magnetic_order": "none"}, "notes_on_the_results": {"notes": ["The remaining notes are on the crystal's structure and ground state.", "Without spin–orbit coupling, a wide gap in r²SCAN of an oxide of Bi is typically within about 10% of the measured edge of absorption."]}, "run_times": {"this_property": ["Our DFT code, r²SCAN single point with density of states (18 atoms, 108 k-points, 864-point k-mesh for the density of states): 18 s on 16 vCPUs (AMD EPYC)."]}}